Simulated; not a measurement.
{"material": "amorphous Al₇₉Si₁₂B₉ oxide", "family": "silicate glasses and oxynitrides", "design": {"base": "Al", "second": "Si", "second_percent": 12, "third": "B", "third_percent": 9, "fourth": null, "fourth_percent": 0, "nitrogen": 0}, "nominal_atomic_percent": {"Al": 30.86, "B": 3.52, "O": 60.94, "Si": 4.69}, "method": "One cell of this glass, which learned potentials quenched from the melt and DFT then relaxed. One cell's values scatter about the glass's. Springs kept the hot anions from pairing. So fast a quench leaves more disorder than a real glass has, and the composition may really crystallise or unmix. VASP then calculated the cells in r²SCAN+rVV10 at one k-point, without spin. A cell counts as relaxed if no force is over 0.15 eV/Å. A learned potential proposes how the ions follow a strain or a field, and directions in which it slides are pinned. That can leave one cell's modulus a fifth too high. The moduli are Voigt's averages, an upper bound. Neighbours are counted within 1.32 times the cation's usual distance to its three nearest anions, and their means are over the cations. The mean bond length averages each kind of bond's median. The formation energy is from the elements' crystals and molecules, whose runs had their own cutoff and k-meshes, with no correction. The electrons' responses are plain r²SCAN's. The spectrum is of independent electrons on a finer mesh, with the empty bands raised by HSE06's shift. Tauc's line is fitted where α is 30,000 to 200,000 per cm, and no gap is given where it ends well below the cells' lowest transitions. The index is at 633 nm, from ε∞ in a finite field, with that spectrum's dispersion.", "check_against_measurements": {"summary": "Against measurements on dense films and bulk glasses of oxides and oxynitrides, this method's mean error, and its root-mean-square error in a change, were: density 1% low and 5% (45 cases); Young's modulus 18% low and 21% (29 cases); index 1% high and 3% (34 cases); dielectric constant κ 3% low and 37% (76 cases); Tauc gap 13% low and 23% (31 cases, and 1 with no value). Over amorphous materials of all sorts, they were 1% high and 2% for 50 bond lengths, and 1% high and 13% for 53 coordination numbers. No formation energy or thermal conductivity was compared.", "properties": {"density": {"bar": "met", "least_change_taken_as_resolved": "12%"}, "Young's modulus": {"bar": "missed, with an error in a change of 21% (23% among films), against a bar of 11% and 64% for predicting no change", "least_change_taken_as_resolved": "26%"}, "refractive index": {"bar": "missed, with an error in a change of 4.1% among films, against a bar of 3.5% and 19% for predicting no change", "least_change_taken_as_resolved": "7%"}, "dielectric constant κ": {"bar": "missed, with an error in a change of 37% (45% among films), against a bar of 15% and 90% for predicting no change", "least_change_taken_as_resolved": "45%"}, "Tauc gap": {"bar": "missed, with an error in a change of 23%, against a bar of 9% and 39% for predicting no change", "least_change_taken_as_resolved": "26%"}, "mean bond length": {"bar": "missed, with an error in a change of 2.7% among films, against a bar of 2% and 22% for predicting no change", "least_change_taken_as_resolved": "4%"}, "mean coordination number": {"bar": "missed, with an error in a change of 13% (15% among films), against a bar of 10% and 69% for predicting no change", "least_change_taken_as_resolved": "17%"}}}, "atoms_in_the_cell": {"Al": 31, "B": 3, "O": 61, "Si": 5}, "density_g_per_cm3": 3.133, "youngs_modulus_gpa": 145.395, "mean_coordination": 4.462, "mean_bond_length_angstrom": 1.78, "formation_energy_ev_per_atom": -3.123, "static_dielectric_constant": 8.543, "refractive_index": 1.666, "tauc_gap_ev": 6.059, "bulk_modulus_gpa": 115.158, "shear_modulus_gpa": 56.373, "electronic_dielectric_constant": 2.739, "hse06_gap_between_levels_at_gamma_ev": 5.608, "failures": [], "structure_from_the_learned_potential": {"cubic_cell_side_angstrom": 10.183, "positions_angstrom": {"Al": [[9.246, 8.875, 5.017], [0.439, 6.718, 1.865], [8.581, 1.728, 0.966], [6.728, 6.694, 5.637], [8.496, 8.763, 0.773], [4.782, 4.706, 7.997], [2.081, 4.369, 8.391], [3.042, 6.213, 10.133], [0.222, 1.792, 3.862], [1.041, 2.256, 7.069], [2.662, 9.517, 9.159], [3.443, 6.008, 2.853], [1.789, 8.165, 4.215], [5.508, 1.927, 3.469], [5.892, 4.853, 3.407], [6.046, 3.463, 0.474], [6.266, 9.682, 2.187], [3.804, 8.516, 1.43], [1.466, 2.131, 0.106], [9.952, 6.276, 9.182], [9.005, 6.162, 4.036], [6.204, 6.676, 1.119], [9.927, 0.171, 8.778], [6.137, 10.174, 5.684], [6.538, 3.293, 6.028], [4.413, 1.331, 0.401], [3.495, 6.207, 6.099], [7.458, 8.979, 7.834], [5.091, 1.375, 7.905], [2.938, 2.937, 2.701], [8.752, 1.137, 5.938]], "B": [[6.091, 6.977, 8.538], [5.209, 7.861, 3.942], [7.8, 4.264, 9.462]], "O": [[0.734, 3.626, 0.742], [7.084, 1.606, 5.958], [6.305, 4.962, 1.632], [1.462, 5.796, 9.253], [2.798, 9.516, 4.72], [4.831, 9.921, 1.027], [4.848, 6.497, 8.443], [9.627, 2.67, 5.289], [3.767, 0.601, 8.865], [3.013, 8.066, 10.002], [6.295, 0.393, 3.795], [3.631, 4.587, 9.495], [3.118, 4.765, 7.025], [10.005, 7.222, 7.726], [7.604, 0.286, 1.233], [5.26, 3.108, 7.22], [9.826, 1.198, 7.367], [0.494, 3.945, 7.209], [3.966, 4.357, 2.991], [6.657, 7.341, 9.726], [7.855, 3.176, 0.22], [5.129, 6.522, 3.601], [5.535, 2.124, 9.523], [1.272, 3.38, 3.299], [6.099, 10.04, 7.604], [6.026, 3.334, 4.327], [9.623, 7.211, 0.486], [7.33, 5.517, 4.219], [4.503, 0.805, 6.048], [5.269, 5.68, 6.068], [8.585, 9.293, 9.159], [4.384, 6.766, 1.274], [10.002, 5.333, 5.166], [1.91, 1.644, 5.68], [7.964, 4.183, 6.558], [8.844, 4.978, 9.134], [6.914, 7.316, 7.425], [9.905, 9.426, 1.605], [6.465, 4.546, 9.188], [0.164, 7.492, 3.447], [3.734, 1.73, 3.788], [2.076, 6.081, 1.66], [5.756, 8.275, 5.133], [1.337, 0.945, 2.786], [9.943, 1.375, 10.054], [8.253, 7.496, 4.963], [2.771, 6.668, 4.426], [2.193, 8.678, 2.33], [3.016, 2.289, 1.048], [4.786, 8.708, 2.993], [9.472, 0.362, 4.455], [9.638, 5.265, 2.448], [7.141, 8.067, 1.858], [1.184, 9.369, 8.175], [9.271, 2.51, 2.481], [8.191, 9.58, 6.319], [5.512, 2.305, 1.771], [1.853, 0.193, 0.349], [1.89, 2.54, 8.609], [0.661, 8.505, 5.664], [2.578, 7.458, 7.017]], "Si": [[0.113, 3.8, 2.185], [9.503, 4.161, 6.082], [1.086, 8.0, 7.152], [1.21, 9.895, 1.79], [3.181, 0.813, 5.092]]}}, "structure_relaxed_by_dft": {"cubic_cell_side_angstrom": 10.171, "positions_angstrom": {"Al": [[9.237, 8.862, 4.99], [0.437, 6.733, 1.862], [8.56, 1.733, 0.966], [6.73, 6.672, 5.629], [8.48, 8.751, 0.765], [4.773, 4.69, 7.999], [2.078, 4.361, 8.392], [3.029, 6.207, 10.133], [0.203, 1.8, 3.846], [1.04, 2.255, 7.058], [2.662, 9.503, 9.144], [3.438, 6.0, 2.854], [1.79, 8.159, 4.217], [5.505, 1.919, 3.469], [5.88, 4.841, 3.407], [6.033, 3.46, 0.477], [6.262, 9.672, 2.184], [3.8, 8.507, 1.427], [1.463, 2.13, 0.109], [9.935, 6.27, 9.163], [8.994, 6.155, 4.024], [6.194, 6.664, 1.121], [9.921, 0.172, 8.781], [6.151, 10.154, 5.685], [6.526, 3.3, 6.024], [4.407, 1.331, 0.396], [3.501, 6.196, 6.102], [7.459, 8.957, 7.823], [5.092, 1.37, 7.895], [2.928, 2.932, 2.703], [8.747, 1.132, 5.937]], "B": [[6.073, 6.965, 8.52], [5.203, 7.849, 3.943], [7.785, 4.263, 9.438]], "O": [[0.737, 3.63, 0.736], [7.085, 1.615, 5.964], [6.291, 4.951, 1.626], [1.457, 5.795, 9.243], [2.803, 9.503, 4.717], [4.83, 9.909, 1.02], [4.827, 6.491, 8.416], [9.627, 2.665, 5.295], [3.766, 0.599, 8.85], [3.002, 8.054, 9.993], [6.3, 0.39, 3.794], [3.624, 4.583, 9.499], [3.114, 4.755, 7.024], [9.985, 7.214, 7.705], [7.598, 0.28, 1.229], [5.25, 3.101, 7.215], [9.82, 1.189, 7.364], [0.49, 3.946, 7.215], [3.96, 4.348, 2.988], [6.638, 7.325, 9.714], [7.838, 3.173, 0.213], [5.123, 6.507, 3.598], [5.529, 2.129, 9.511], [1.264, 3.38, 3.295], [6.105, 10.028, 7.608], [6.017, 3.326, 4.325], [9.602, 7.196, 0.479], [7.327, 5.503, 4.201], [4.518, 0.803, 6.038], [5.272, 5.657, 6.056], [8.58, 9.28, 9.147], [4.377, 6.757, 1.275], [10.0, 5.325, 5.148], [1.925, 1.648, 5.684], [7.949, 4.197, 6.548], [8.834, 4.972, 9.107], [6.91, 7.298, 7.41], [9.895, 9.394, 1.598], [6.446, 4.546, 9.168], [0.163, 7.497, 3.45], [3.733, 1.725, 3.781], [2.069, 6.08, 1.667], [5.753, 8.262, 5.133], [1.323, 0.951, 2.779], [9.927, 1.379, 10.056], [8.244, 7.482, 4.954], [2.776, 6.664, 4.429], [2.196, 8.673, 2.331], [3.01, 2.279, 1.053], [4.79, 8.695, 2.984], [9.457, 0.365, 4.444], [9.625, 5.278, 2.442], [7.137, 8.052, 1.856], [1.181, 9.356, 8.169], [9.243, 2.524, 2.476], [8.174, 9.564, 6.299], [5.511, 2.296, 1.772], [1.846, 0.193, 0.339], [1.885, 2.538, 8.601], [0.661, 8.508, 5.655], [2.578, 7.449, 7.007]], "Si": [[0.11, 3.812, 2.176], [9.495, 4.163, 6.079], [1.086, 7.996, 7.141], [1.207, 9.884, 1.783], [3.187, 0.813, 5.089]]}}, "run_times": ["melt and quench on the learned potential PET-MAD-S 1.6 (with VASP's single points, to correct its pressure), 6 runs (97 to 102 atoms): 6,407 to 7,447 s each on 4 vCPUs (AMD EPYC).", "r²SCAN+rVV10 relaxation in VASP, 6 runs (97 to 102 atoms): 224 to 416 s each on 16 vCPUs (AMD EPYC).", "r²SCAN response to a field in VASP, 4 runs (97 to 100 atoms): 492 to 719 s each on 16 vCPUs (AMD EPYC).", "r²SCAN+rVV10 force constants in VASP, 4 runs (97 to 100 atoms): 397 to 549 s each on 16 vCPUs (AMD EPYC).", "r²SCAN+rVV10 elastic constants in VASP, 6 runs (97 to 102 atoms): 505 to 7,185 s each on 16 vCPUs (AMD EPYC, Intel Xeon).", "HSE06 levels in VASP, 4 runs (97 to 100 atoms): 76 to 114 s each on 16 vCPUs (AMD EPYC, Intel Xeon).", "r²SCAN optical spectrum in VASP, 4 runs (97 to 100 atoms): 295 to 844 s each on 16 vCPUs (AMD EPYC)."]}